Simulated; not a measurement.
{"formula": "AgUF6", "space_group": "P4_2/mcm", "property": "effective masses", "method": {"name": "r²SCAN+U without spin–orbit coupling or phonons, as the bare bands' conductivity masses, averaged over each edge's carriers at 300 K", "program": "The DFT code and BoltzTraP2 26.3.1"}, "notes": ["A carrier's mass is the harmonic mean over directions.", "The distance to the next band is the least at one k-point, among the states within 0.1 eV of the edge.", "The moments are held in their order, which a real crystal may have lost at 300 K. Another order, even of nearly the same energy, can halve or double a heavy mass.", "Values are capped at 50 mₑ. A heavier mass is only rough, and the interpolation's noise can make it far too light.", "These masses can depend strongly on the U, and with the same U two codes differed by a quarter in one of our tests. Real carriers in such a crystal may hop as small polarons, which are left out.", "In reality an actinide's 5f bands are much changed by spin–orbit coupling and by correlation, which are left out, so the figures for any edge that is made of them are only a rough guide.", "The remaining notes are on the crystal's structure and ground state.", "The ground state's moments on uranium are the spins alone, without the orbital moments that spin–orbit coupling brings. The real moments on uranium, and their order, may be quite different, or they may vanish.", "In our tests on UO₂, CeO₂ and CeF₃, the gap in r²SCAN+U was about 1 to 3 eV too narrow (against the measured gaps in Chen and Kaltsoyannis, J. Phys. Chem. C 126, 11426, 2022; Lukens et al., Chemical Science, 2023; and Itoh et al., Journal of Luminescence, 2009).", "With spin–orbit coupling a gap in r²SCAN+U is usually too narrow, so it needn't be nearer the real one than the gap without.", "r²SCAN+U can choose the wrong magnetic order, or give one to a crystal that really has none."], "caution": "Some of these results are doubtful; see the notes after them.", "structure": {"cell": {"a": 5.303, "c": 9.08}, "sites": [["Ag", "2b", 0, 0, 0.25], ["U", "2c", 0.5, 0.5, 0], ["F", "4i", 0.222, 0.222, 0], ["F", "8o", 0.2956, 0.2956, 0.3436]], "relaxed_in": "r²SCAN+U (U = 1 eV on uranium)", "starting_structure": "a calculated one from the Materials Project"}, "values": {"electron_mass_mₑ": 23, "electron_masses_by_direction_mₑ": {"in the ab plane": 16, "along c": "over 50"}, "electron_density_of_states_mass_mₑ": 21, "effective_density_of_conduction_states_at_300_K_per_cm3": 2.5e+21, "conduction_bottom_at": "X", "distance_to_the_next_conduction_band_of_its_spin_eV": 0.0, "hole_mass_mₑ": 7.7, "hole_masses_by_direction_mₑ": {"in the ab plane": 6.2, "along c": 15}, "hole_density_of_states_mass_mₑ": 5.6, "effective_density_of_valence_states_at_300_K_per_cm3": 3.3e+20, "valence_top_at": "Γ", "distance_to_the_next_valence_band_of_its_spin_eV": 0.01}, "ground_state": {"method": "r²SCAN+U", "program": "dft", "energy_above_hull_meV_per_atom": 0, "magnetic_order": "antiferromagnetic", "kind_of_order_is_decided_in_this_method": false}, "notes_on_the_results": {"notes": ["The conduction band comes within 0.02 eV of its bottom at Γ too.", "Electrons, whose edge lies at X: 16.0 mₑ in the ab plane and 220 along c, with a harmonic mean of 23.2. Their band comes within 0.02 eV of that edge at Γ, where the gap counts as direct. Their density-of-states mass, with all bands and valleys, is 21.5 mₑ. At the edge's own wavevector, the next band of its spin lies 0.07 eV higher. Among the states within 0.1 eV of the edge, that vertical distance falls to zero.", "The remaining notes are on the crystal's structure and ground state.", "The magnetic order is undecided, since the lowest states are too close to rank with confidence.", "The gap depends on the order: in r²SCAN+U and on the same k-points, another state, with a net moment of 1.0 μB per formula unit, has a gap that is 0.12 eV narrower."], "on_the_method": {"known_error": "We have no test on magnets or on bands as narrow as its electrons' and holes', whose masses depend strongly on the functional and the U, and whose real carriers often hop as small polarons."}}, "run_times": {"this_property": ["r²SCAN+U single point with band energies, 4 runs (16 atoms, 150 k-points, spin-polarised): from 27 s (bands at 42 k-points) to 77 s (bands at 320 k-points) on 16 vCPUs (Intel Xeon), summing to 4.0 min.", "BoltzTraP2, band interpolation and Boltzmann transport (16 atoms, 32 bands, 230 irreducible k-points): 9 s on 4 vCPUs (Intel Xeon).", "Together these used 64 vCPU-minutes."]}}